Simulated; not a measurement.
{"material": "amorphous Ca₀.₉Sc₀.₁O₁.₀₅ on 4H-SiC", "family": "amorphous insulators on GaN and silicon carbide", "design": {"channel": "4H-SiC", "host": "Ca", "guest": "Sc", "share": 0.1, "nitrogen": 0}, "what": "one cell of amorphous Ca₀.₉Sc₀.₁O₁.₀₅", "formula": "Ca50Sc6O59", "method": "Quenched from the melt with the learned potential PET-MAD, which also gave the vibrations, and relaxed with its cell in r²SCAN (our DFT code). The gap with vibrations is from one snapshot, so its difference from the gap at rest is noisy. A gap is at Γ. It passes over one filled level for every 20 anions, and up to as many empty ones that are spread over fewer than ten atoms. Our DFT code is version 0.2.0, and VASP is version 6.6.1, in our patched build r10. PET-MAD gives forces in two ways, as the gradient of its energy and by a quicker direct prediction, which needn't agree with it. This cell was quenched with the gradient, and the glasses in the method's own check against measurements with the direct forces. The optical permittivity is from r²SCAN in VASP.", "check_against_measurements": {"summary": "Barriers for holes were compared with 18 photoemission values from three groups, mostly of simple oxides on GaN. A change of insulator within one group's values was 0.63 eV off, against 1.03 eV for predicting no change, but among the metal oxides alone it was hardly better than predicting no change. Barriers for electrons failed the same check (1.6 eV off, no better than no change), and oxynitrides, the interface's own dipole and the other properties are unchecked.", "properties": {"barrier for holes": {"bar": "missed, with an error in a change of 0.63 eV, where 0.5 was allowed and predicting no change gives 1.03", "least_change_taken_as_resolved": "0.65 eV"}}, "failed": {"barrier for electrons": "an error in a change of 1.63 eV, against a bar of 0.50 and 1.60 for predicting no change"}}, "known_limit": "Against 12 measured cases on GaN and SiC, ten of this method's conduction edges were within about 0.8 eV, as often high as low. MgO's was about 3 eV too low, and that of an oxide of Al and Ti 1.5 eV too high. So a change in the barrier for electrons between insulators was no better than predicting none.", "caveats": ["By our own rule, a cell is partly crystallised if its cations' strongest Bragg peak is over half a perfect crystal's. Glassy ones have 0.15 to 0.4 of it, and some lie between.", "The hybrid's gaps of these glasses can miss those of real films by about 2 eV either way. Silica's is 9.9 eV against a measured 8.9 (Afanas'ev and Stesmans, 2000), and MgO's barriers on GaN are 2.3 eV for holes and 0.1 for electrons, against a measured 1.2 and 2.8 (Supardan and colleagues, 2019)."], "quench_ps": 13.8, "partly_crystallised": false, "density_g_cm3": 3.122, "optical_permittivity_zz": 3.48, "gap_ev": {"r2scan": 3.337, "hse06": 4.32, "dielectric_dependent_pbe0": 5.368, "dielectric_dependent_pbe0_with_vibrations": 4.961}, "cations": {"Ca": {"anions_around": 5.56, "median_bond_angstrom": 2.362}, "Sc": {"anions_around": 5.333, "median_bond_angstrom": 2.074}}, "largest_force_left_ev_angstrom": 0.037, "structure_from_learned_potential": {"lattice_angstrom": [[12.189, 0.0, 0.0], [0.0, 12.189, 0.0], [0.0, 0.0, 12.189]], "sites_fractional": [["O", 0.6194, 0.3484, 0.0276], ["O", 0.6344, 0.8309, 0.2294], ["O", 0.6358, 0.1758, 0.4801], ["O", 0.9055, 0.1966, 0.211], ["Ca", 0.2293, 0.0384, 0.1895], ["O", 0.3581, 0.1848, 0.5171], ["O", 0.5137, 0.583, 0.8412], ["Ca", 0.2711, 0.033, 0.4316], ["Ca", 0.0555, 0.8585, 0.6535], ["Ca", 0.941, 0.3503, 0.4984], ["O", 0.171, 0.1657, 0.329], ["Ca", 0.1554, 0.1876, 0.7516], ["Ca", 0.9982, 0.0971, 0.3411], ["Ca", 0.4996, 0.4624, 0.161], ["Ca", 0.4132, 0.3169, 0.6342], ["O", 0.054, 0.4471, 0.3923], ["Ca", 0.6647, 0.5139, 0.9388], ["Ca", 0.881, 0.3243, 0.8355], ["Ca", 0.2505, 0.5102, 0.0427], ["Ca", 0.5014, 0.0613, 0.5542], ["O", 0.9242, 0.7353, 0.6868], ["O", 0.9169, 0.3902, 0.0265], ["O", 0.7625, 0.9329, 0.8682], ["Sc", 0.8971, 0.0673, 0.8839], ["Ca", 0.5936, 0.8022, 0.81], ["Ca", 0.2817, 0.787, 0.2048], ["O", 0.4256, 0.1658, 0.2355], ["O", 0.8087, 0.4772, 0.5499], ["O", 0.254, 0.5783, 0.8735], ["O", 0.7913, 0.6528, 0.9108], ["O", 0.3463, 0.6338, 0.1305], ["Ca", 0.5323, 0.9813, 0.2765], ["O", 0.5611, 0.8524, 0.992], ["Ca", 0.6523, 0.0158, 0.0021], ["Ca", 0.1554, 0.469, 0.7503], ["O", 0.2061, 0.1639, 0.0571], ["Ca", 0.5939, 0.5426, 0.675], ["Ca", 0.3546, 0.6516, 0.7283], ["O", 0.011, 0.1907, 0.871], ["O", 0.1206, 0.9194, 0.4897], ["Sc", 0.5949, 0.6739, 0.251], ["O", 0.3519, 0.9323, 0.2843], ["O", 0.8291, 0.4033, 0.3278], ["O", 0.141, 0.4206, 0.1529], ["Ca", 0.9506, 0.5621, 0.9594], ["Ca", 0.6272, 0.255, 0.8697], ["O", 0.2158, 0.7831, 0.6945], ["Ca", 0.4561, 0.6895, 0.9905], ["O", 0.3177, 0.3961, 0.3591], ["O", 0.5427, 0.9489, 0.7025], ["Ca", 0.2739, 0.2831, 0.1982], ["Ca", 0.4747, 0.2701, 0.3855], ["Ca", 0.7088, 0.0204, 0.7208], ["Ca", 0.3896, 0.4359, 0.8585], ["O", 0.8712, 0.1776, 0.4643], ["Ca", 0.1339, 0.0314, 0.9435], ["O", 0.5507, 0.4103, 0.5386], ["Sc", 0.0604, 0.8315, 0.3699], ["O", 0.5962, 0.3294, 0.26], ["Sc", 0.5431, 0.2156, 0.1327], ["Ca", 0.7067, 0.3119, 0.6072], ["Ca", 0.5357, 0.815, 0.5497], ["O", 0.2277, 0.8916, 0.0452], ["Ca", 0.3459, 0.9269, 0.7202], ["O", 0.3749, 0.3716, 0.0543], ["O", 0.6605, 0.713, 0.6528], ["O", 0.82, 0.9704, 0.5867], ["O", 0.3258, 0.472, 0.6592], ["O", 0.217, 0.3295, 0.8531], ["O", 0.9629, 0.988, 0.0072], ["O", 0.0739, 0.2544, 0.6009], ["Ca", 0.7148, 0.761, 0.0491], ["O", 0.5042, 0.1183, 0.9935], ["Ca", 0.8437, 0.5687, 0.7157], ["Ca", 0.9786, 0.3689, 0.2265], ["Ca", 0.1916, 0.525, 0.3035], ["Ca", 0.899, 0.8045, 0.8547], ["O", 0.1764, 0.7152, 0.3466], ["O", 0.8325, 0.9813, 0.3312], ["Ca", 0.6678, 0.4729, 0.3915], ["Ca", 0.4082, 0.5205, 0.4741], ["O", 0.2806, 0.0574, 0.8348], ["Ca", 0.8951, 0.5706, 0.3995], ["O", 0.7928, 0.1869, 0.7226], ["Ca", 0.3979, 0.9509, 0.9654], ["O", 0.5141, 0.5603, 0.3279], ["O", 0.0359, 0.7252, 0.9575], ["O", 0.7347, 0.6521, 0.3319], ["Ca", 0.7844, 0.2852, 0.0878], ["Ca", 0.1978, 0.2921, 0.4601], ["O", 0.8535, 0.826, 0.1519], ["Ca", 0.2707, 0.7823, 0.5103], ["O", 0.9775, 0.4764, 0.7979], ["O", 0.7752, 0.1575, 0.9565], ["Ca", 0.0913, 0.2993, 0.9966], ["O", 0.3757, 0.928, 0.5385], ["O", 0.6663, 0.1104, 0.1728], ["Ca", 0.9399, 0.1154, 0.6281], ["O", 0.6029, 0.6143, 0.0968], ["Ca", 0.2018, 0.7557, 0.8894], ["Sc", 0.7512, 0.0426, 0.4599], ["Sc", 0.7917, 0.8196, 0.298], ["O", 0.4682, 0.2833, 0.7959], ["Ca", 0.3495, 0.21, 0.9331], ["Ca", 0.7509, 0.2354, 0.3216], ["Ca", 0.8503, 0.0318, 0.1517], ["O", 0.616, 0.9466, 0.4465], ["O", 0.4153, 0.6803, 0.5567], ["O", 0.3902, 0.8018, 0.8515], ["Ca", 0.8065, 0.7873, 0.5664], ["O", 0.0037, 0.9919, 0.7681], ["O", 0.711, 0.4195, 0.778], ["O", 0.0759, 0.9381, 0.2493], ["O", 0.916, 0.7621, 0.4078], ["Ca", 0.0289, 0.8426, 0.0947]]}, "structure_after_r2scan": {"lattice_angstrom": [[11.97, 0.711, -0.152], [0.711, 11.932, 0.078], [-0.152, 0.078, 12.028]], "sites_fractional": [["O", 0.5987, 0.3356, 0.9974], ["O", 0.6037, 0.8745, 0.2422], ["O", 0.6012, 0.1268, 0.4832], ["O", 0.8991, 0.2002, 0.249], ["Ca", 0.1713, 0.0427, 0.1649], ["O", 0.3238, 0.2201, 0.5414], ["O", 0.5315, 0.5742, 0.8272], ["Ca", 0.2554, 0.0631, 0.4291], ["Ca", 0.0555, 0.8548, 0.6479], ["Ca", 0.9031, 0.3644, 0.4893], ["O", 0.1497, 0.1881, 0.3058], ["Ca", 0.182, 0.2044, 0.6919], ["Ca", 0.9931, 0.1132, 0.3936], ["Ca", 0.4556, 0.4845, 0.184], ["Ca", 0.3819, 0.3573, 0.6481], ["O", 0.0405, 0.4534, 0.3668], ["Ca", 0.6822, 0.4962, 0.9384], ["Ca", 0.866, 0.3069, 0.862], ["Ca", 0.2191, 0.5353, 0.0223], ["Ca", 0.4769, 0.1, 0.6215], ["O", 0.9792, 0.6892, 0.6917], ["O", 0.8529, 0.4062, 0.028], ["O", 0.7973, 0.9268, 0.9071], ["Sc", 0.9018, 0.0528, 0.9034], ["Ca", 0.5962, 0.7698, 0.8308], ["Ca", 0.2653, 0.7967, 0.2046], ["O", 0.4227, 0.1721, 0.2509], ["O", 0.8008, 0.5422, 0.5291], ["O", 0.2828, 0.5859, 0.8665], ["O", 0.8025, 0.6394, 0.9117], ["O", 0.321, 0.6286, 0.1279], ["Ca", 0.4919, 0.0003, 0.3333], ["O", 0.5673, 0.8145, 0.018], ["Ca", 0.6521, 0.9663, 0.0784], ["Ca", 0.1493, 0.5245, 0.7402], ["O", 0.2194, 0.1672, 0.0282], ["Ca", 0.6195, 0.5557, 0.6456], ["Ca", 0.3656, 0.651, 0.7178], ["O", 0.0206, 0.1739, 0.8216], ["O", 0.1122, 0.9437, 0.4767], ["Sc", 0.5733, 0.7087, 0.2211], ["O", 0.3207, 0.9409, 0.2972], ["O", 0.8103, 0.4024, 0.3237], ["O", 0.1073, 0.4261, 0.1071], ["Ca", 0.9606, 0.5338, 0.9893], ["Ca", 0.6393, 0.1805, 0.8956], ["O", 0.2344, 0.7984, 0.6715], ["Ca", 0.4397, 0.6693, 0.9827], ["O", 0.3126, 0.4177, 0.333], ["O", 0.5523, 0.9413, 0.7227], ["Ca", 0.2625, 0.2812, 0.1778], ["Ca", 0.4632, 0.2814, 0.3956], ["Ca", 0.7324, 0.9608, 0.7368], ["Ca", 0.4456, 0.4166, 0.8901], ["O", 0.8208, 0.196, 0.5106], ["Ca", 0.1479, 0.0358, 0.9121], ["O", 0.5397, 0.414, 0.529], ["Sc", 0.0604, 0.828, 0.3718], ["O", 0.5789, 0.3414, 0.2619], ["Sc", 0.5238, 0.222, 0.1335], ["Ca", 0.6706, 0.2766, 0.6399], ["Ca", 0.5644, 0.8274, 0.5651], ["O", 0.241, 0.8921, 0.0316], ["Ca", 0.3578, 0.9192, 0.7123], ["O", 0.3731, 0.3624, 0.0544], ["O", 0.7022, 0.7245, 0.6829], ["O", 0.8695, 0.9512, 0.6086], ["O", 0.2826, 0.5171, 0.6099], ["O", 0.2517, 0.3365, 0.7999], ["O", 0.0065, 0.0285, 0.037], ["O", 0.0559, 0.2287, 0.5458], ["Ca", 0.741, 0.7162, 0.0677], ["O", 0.5082, 0.0993, 0.0039], ["Ca", 0.8575, 0.5545, 0.7288], ["Ca", 0.9795, 0.3492, 0.2191], ["Ca", 0.17, 0.5448, 0.2817], ["Ca", 0.9192, 0.7701, 0.8511], ["O", 0.1976, 0.7105, 0.3667], ["O", 0.8376, 0.0023, 0.3483], ["Ca", 0.6489, 0.4862, 0.3791], ["Ca", 0.3864, 0.5536, 0.4589], ["O", 0.2912, 0.0712, 0.7975], ["Ca", 0.8789, 0.5757, 0.3592], ["O", 0.779, 0.1401, 0.7598], ["Ca", 0.4093, 0.9399, 0.9777], ["O", 0.5008, 0.6125, 0.3217], ["O", 0.0598, 0.6871, 0.981], ["O", 0.7347, 0.6744, 0.2642], ["Ca", 0.7484, 0.3067, 0.121], ["Ca", 0.1778, 0.3248, 0.4382], ["O", 0.8255, 0.8621, 0.145], ["Ca", 0.2983, 0.8116, 0.4894], ["O", 0.0025, 0.4461, 0.8295], ["O", 0.8099, 0.1684, 0.9885], ["Ca", 0.1131, 0.3082, 0.9332], ["O", 0.4024, 0.9586, 0.5256], ["O", 0.67, 0.1319, 0.1759], ["Ca", 0.9338, 0.1246, 0.6535], ["O", 0.5884, 0.5933, 0.0936], ["Ca", 0.1985, 0.7764, 0.8824], ["Sc", 0.7595, 0.0227, 0.4877], ["Sc", 0.773, 0.8422, 0.305], ["O", 0.5104, 0.2522, 0.7582], ["Ca", 0.3602, 0.1982, 0.9079], ["Ca", 0.7309, 0.219, 0.3374], ["Ca", 0.8625, 0.0568, 0.1587], ["O", 0.7008, 0.8739, 0.4626], ["O", 0.4593, 0.6877, 0.5659], ["O", 0.3964, 0.8012, 0.8517], ["Ca", 0.8354, 0.7462, 0.5595], ["O", 0.0353, 0.9119, 0.8287], ["O", 0.7403, 0.4148, 0.7496], ["O", 0.0824, 0.8938, 0.2297], ["O", 0.9199, 0.754, 0.3878], ["Ca", 0.0066, 0.8468, 0.0749]]}, "run_times": ["r²SCAN and HSE06 on the channel's crystal in our DFT code (8 atoms): 8 s on 16 vCPUs (Intel Xeon).", "melt and quench of the insulator on the channel with PET-MAD, 10 runs (295 atoms): 693 to 1,524 s each on 16 vCPUs (AMD EPYC, Intel Xeon).", "r²SCAN relaxation of the stack in our DFT code, 10 runs (391 atoms): 559 to 1,238 s each on 16 vCPUs (AMD EPYC, Intel Xeon).", "melt, quench and vibrations of the glass with PET-MAD, on its energy's gradient, 6 runs (115 atoms): 4,518 to 4,684 s each on 4 vCPUs (AMD EPYC).", "r²SCAN relaxation of the glass in our DFT code, 6 runs (115 atoms): 84 to 730 s each on 16 vCPUs (AMD EPYC, Intel Xeon).", "levels of the glass in our DFT code, once with HSE06 and twice with dielectric-dependent PBE0, 6 runs (115 atoms): 312 to 742 s each on 16 vCPUs (AMD EPYC, Intel Xeon)."]}